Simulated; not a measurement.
{"material": "amorphous La₀.₉Al₀.₁O₀.₉₁N₀.₃₉ on Si", "family": "amorphous insulators on silicon, germanium and other cubic channels", "design": {"channel": "Si", "host": "La", "guest": "Al", "share": 0.1, "nitrogen": 0.3}, "what": "one periodic stack of amorphous La₀.₉Al₀.₁O₀.₉₁N₀.₃₉ and Si(001), with two interfaces", "formula": "Al5La41N22O52Si88", "method": "A stack is periodic, with two abrupt interfaces on Si(001), and has no native oxide, interlayer, hydrogen or fixed charge. The insulator has just enough extra anions to take the electrons of the faces' cut bonds. The insulator was melted and quenched between the faces by the learned potential PET-MAD, with every mass set to 25 u, under restraints that keep the channel whole, its back bonds free of anions, the anions apart and the film unpolarised. Then r²SCAN relaxed it for up to about eight steps at one k-point, with the channel's inner planes held, and lined up the two sides by the potentials at their atoms. The insulator's edges are medians over 6 cells of the glass alone, which PET-MAD quenched and r²SCAN relaxed. They are from PBE0 with 1/ε∞ of exact exchange, in one snapshot of PET-MAD's zero-point and 300 K vibrations. The channel's edges are HSE06's at r²SCAN's lattice, with the valence edge raised as spin–orbit coupling raises r²SCAN's. The code is our DFT code, but for the channel's lattice and spin–orbit shift and the glass's ε∞, which are VASP's.", "check_against_measurements": {"summary": "This method failed its check, against internal photoemission from one group on 12 channels and photoemission from seven groups on silicon. Between channels, a change in the insulator's conduction edge over the channel's valence edge was 0.68 eV off (root mean square), where 0.5 was allowed and predicting no change gives 0.70. A change of insulator was 0.69 eV off for electrons, against 0.64, and 0.87 for holes, against 0.92. Without silica, both were about twice as far off as predicting no change. Against internal photoemission, the conduction edges of insulators other than silica lay 0.5 eV too low on silicon, on average, and 0.5 eV too high on germanium. Barriers for holes were 0.7 eV too high on average, and Al₂O₃'s and HfO₂'s on silicon 0.9 to 2.3 eV too high. Nine of the alloy channels weren't compared, SiGe among them. The channel's gap, which the barrier for electrons subtracts, is unchecked, as are the density, the permittivity and the bonds.", "properties": {}}, "caveats": ["The potential feels no long-range field, and it sets where the ions near the interface end up, and so the interface's dipole. Melting eight pairs again in r²SCAN moved their mean barriers by up to 0.7 eV, and the standard errors leave that out.", "A stack has a gap if r²SCAN gives it over 0.3 eV at its one k-point. The others are averaged in, and the mean is unsound if they are the majority.", "By our own rule, a cell is partly crystallised if its cations' strongest Bragg peak is over half a perfect crystal's. Glassy ones have 0.15 to 0.4 of it, and some lie between.", "The hybrid's gaps of these glasses can miss those of real films by about 2 eV either way. Silica's is 9.9 eV against a measured 8.9 (Afanas'ev and Stesmans, 2000)."], "against_photoemission": "This very pair wasn't compared. In the check's AlLaO₃ on Si, the insulator's conduction edge over the channel's valence edge is within 0.1 eV of one group's measured value, and the barrier for holes is 0.36 eV above what follows from that group's gap of the insulator. Nitrogen moves the valence edge, and this design may miss by another amount.", "this_stack": {"electron_barrier_ev": 0.228, "hole_barrier_ev": 1.761, "r2scan_gap_at_one_k_point_ev": 0.923}, "mean_of_all_stacks": {"electron_barrier_ev": 0.643, "hole_barrier_ev": 1.344, "percent_with_a_gap": 100.0}, "partly_crystallised": false, "strongest_bragg_peak_of_the_cations": 0.376, "mean_atom_of_the_channel_faces": {"bonds_to_insulator_anions": 2.0, "bonds_to_insulator_cations": 0.0, "bonds_along_the_face": 0.0, "share_with_under_four_bonds": 0.0}, "largest_force_left_ev_angstrom": 0.064, "quench_ps": 13.8, "structure_from_learned_potential": {"lattice_angstrom": [[10.88, 0.0, 0.0], [0.0, 10.88, 0.0], [0.0, 0.0, 32.794]], "sites_fractional": [["Si", 0.944, 0.9543, 0.4285], ["Si", 0.2398, 0.2642, 0.4184], ["Si", 0.9954, 0.468, 0.4117], ["Si", 0.2858, 0.7524, 0.4162], ["Si", 0.4756, 0.9793, 0.4083], ["Si", 0.7761, 0.2695, 0.4172], ["Si", 0.5574, 0.5452, 0.4229], ["Si", 0.7493, 0.7464, 0.41], ["Si", 0.1268, 0.3661, 0.3684], ["Si", 0.3665, 0.1331, 0.3742], ["Si", 0.1194, 0.868, 0.3811], ["Si", 0.3947, 0.6179, 0.3752], ["Si", 0.6319, 0.3829, 0.3771], ["Si", 0.8745, 0.1127, 0.3788], ["Si", 0.6227, 0.8714, 0.3693], ["Si", 0.8817, 0.6189, 0.3733], ["Si", 0.9942, 0.2395, 0.3322], ["Si", 0.2415, 0.9979, 0.335], ["Si", 0.0043, 0.7503, 0.3334], ["Si", 0.2557, 0.5018, 0.3329], ["Si", 0.5022, 0.2541, 0.3341], ["Si", 0.7498, 0.0022, 0.3321], ["Si", 0.499, 0.7465, 0.3299], ["Si", 0.753, 0.4988, 0.3318], ["Si", 0.125, 0.125, 0.2903], ["Si", 0.375, 0.375, 0.2903], ["Si", 0.125, 0.625, 0.2903], ["Si", 0.375, 0.875, 0.2903], ["Si", 0.625, 0.125, 0.2903], ["Si", 0.875, 0.375, 0.2903], ["Si", 0.625, 0.625, 0.2903], ["Si", 0.875, 0.875, 0.2903], ["Si", 0.0, 0.0, 0.2488], ["Si", 0.25, 0.25, 0.2488], ["Si", 0.0, 0.5, 0.2488], ["Si", 0.25, 0.75, 0.2488], ["Si", 0.5, 0.0, 0.2488], ["Si", 0.75, 0.25, 0.2488], ["Si", 0.5, 0.5, 0.2488], ["Si", 0.75, 0.75, 0.2488], ["Si", 0.125, 0.375, 0.2073], ["Si", 0.375, 0.125, 0.2073], ["Si", 0.125, 0.875, 0.2073], ["Si", 0.375, 0.625, 0.2073], ["Si", 0.625, 0.375, 0.2073], ["Si", 0.875, 0.125, 0.2073], ["Si", 0.625, 0.875, 0.2073], ["Si", 0.875, 0.625, 0.2073], ["Si", 0.0, 0.25, 0.1659], ["Si", 0.25, 0.0, 0.1659], ["Si", 0.0, 0.75, 0.1659], ["Si", 0.25, 0.5, 0.1659], ["Si", 0.5, 0.25, 0.1659], ["Si", 0.75, 0.0, 0.1659], ["Si", 0.5, 0.75, 0.1659], ["Si", 0.75, 0.5, 0.1659], ["Si", 0.125, 0.125, 0.1244], ["Si", 0.375, 0.375, 0.1244], ["Si", 0.125, 0.625, 0.1244], ["Si", 0.375, 0.875, 0.1244], ["Si", 0.625, 0.125, 0.1244], ["Si", 0.875, 0.375, 0.1244], ["Si", 0.625, 0.625, 0.1244], ["Si", 0.875, 0.875, 0.1244], ["Si", 0.9998, 0.0025, 0.081], ["Si", 0.2439, 0.2555, 0.0813], ["Si", 0.9973, 0.5037, 0.0823], ["Si", 0.2469, 0.7524, 0.0823], ["Si", 0.499, 0.0016, 0.0825], ["Si", 0.7533, 0.2507, 0.0827], ["Si", 0.4972, 0.5046, 0.0824], ["Si", 0.752, 0.7491, 0.0813], ["Si", 0.1195, 0.3843, 0.0388], ["Si", 0.3709, 0.1292, 0.041], ["Si", 0.1175, 0.8695, 0.039], ["Si", 0.3724, 0.6297, 0.0399], ["Si", 0.6311, 0.3843, 0.0432], ["Si", 0.8837, 0.1366, 0.0387], ["Si", 0.6301, 0.8798, 0.0407], ["Si", 0.8794, 0.6286, 0.0381], ["Si", 0.9784, 0.2891, 0.9919], ["Si", 0.2653, 0.9771, 0.0014], ["Si", 0.0172, 0.7288, 0.9903], ["Si", 0.2259, 0.528, 0.9972], ["Si", 0.5255, 0.2401, 0.005], ["Si", 0.739, 0.0269, 0.9998], ["Si", 0.4818, 0.7773, 0.0007], ["Si", 0.7689, 0.4866, 0.9981], ["N", 0.9921, 0.9978, 0.4761], ["La", 0.9475, 0.912, 0.5517], ["O", 0.6222, 0.1284, 0.9931], ["N", 0.6534, 0.1756, 0.6225], ["O", 0.1171, 0.9084, 0.8793], ["O", 0.2451, 0.5045, 0.7019], ["La", 0.958, 0.5406, 0.5789], ["N", 0.7803, 0.9957, 0.9517], ["N", 0.8149, 0.9582, 0.8188], ["N", 0.9608, 0.786, 0.9454], ["Al", 0.8338, 0.1245, 0.8319], ["N", 0.1039, 0.7073, 0.8051], ["La", 0.3549, 0.8444, 0.7749], ["O", 0.9528, 0.5063, 0.7377], ["N", 0.66, 0.1651, 0.8348], ["La", 0.6331, 0.1376, 0.9148], ["La", 0.4987, 0.1662, 0.6841], ["O", 0.7412, 0.2306, 0.4648], ["La", 0.7337, 0.7917, 0.9261], ["La", 0.9147, 0.6014, 0.8109], ["La", 0.3907, 0.2104, 0.8274], ["O", 0.3104, 0.5829, 0.6006], ["O", 0.394, 0.6292, 0.7783], ["O", 0.3724, 0.8791, 0.428], ["O", 0.635, 0.3694, 0.8939], ["O", 0.0709, 0.4981, 0.4545], ["N", 0.3132, 0.3677, 0.4474], ["N", 0.1351, 0.8281, 0.5282], ["O", 0.4099, 0.1098, 0.8942], ["La", 0.4316, 0.4297, 0.7394], ["La", 0.6551, 0.4162, 0.6255], ["O", 0.8723, 0.4909, 0.6475], ["O", 0.8933, 0.365, 0.4288], ["N", 0.5495, 0.9043, 0.7931], ["La", 0.6517, 0.7943, 0.5997], ["O", 0.2676, 0.3245, 0.8785], ["La", 0.9948, 0.0127, 0.9327], ["La", 0.2314, 0.9846, 0.489], ["La", 0.0603, 0.2938, 0.8557], ["O", 0.3777, 0.2225, 0.7431], ["O", 0.9035, 0.1564, 0.8805], ["O", 0.7016, 0.5559, 0.9583], ["La", 0.6171, 0.8696, 0.4915], ["O", 0.2158, 0.0221, 0.9569], ["La", 0.6088, 0.6205, 0.8061], ["N", 0.2545, 0.6767, 0.4598], ["O", 0.4093, 0.9171, 0.5223], ["O", 0.3006, 0.4528, 0.9616], ["La", 0.6792, 0.5414, 0.5157], ["La", 0.3341, 0.3939, 0.57], ["O", 0.7609, 0.6448, 0.8665], ["La", 0.7294, 0.9322, 0.7524], ["La", 0.8236, 0.103, 0.662], ["La", 0.028, 0.7174, 0.4748], ["O", 0.8009, 0.4083, 0.5634], ["O", 0.5136, 0.1898, 0.5309], ["La", 0.0584, 0.4192, 0.6733], ["Al", 0.643, 0.9732, 0.8359], ["O", 0.2465, 0.5067, 0.5218], ["N", 0.1326, 0.6318, 0.9748], ["La", 0.041, 0.9227, 0.8145], ["La", 0.1087, 0.1618, 0.6027], ["O", 0.3111, 0.7909, 0.7053], ["La", 0.5001, 0.253, 0.4647], ["La", 0.7169, 0.1866, 0.5541], ["La", 0.8213, 0.4633, 0.9048], ["La", 0.1404, 0.6591, 0.7355], ["La", 0.3365, 0.7155, 0.5422], ["N", 0.4889, 0.4013, 0.8185], ["O", 0.9467, 0.139, 0.5529], ["O", 0.1144, 0.3741, 0.605], ["La", 0.4795, 0.5223, 0.9306], ["N", 0.8655, 0.3839, 0.9746], ["O", 0.021, 0.5031, 0.8678], ["O", 0.4399, 0.8295, 0.6114], ["N", 0.6523, 0.6608, 0.4402], ["La", 0.1192, 0.693, 0.9023], ["O", 0.4905, 0.3691, 0.6714], ["Al", 0.934, 0.8295, 0.6482], ["O", 0.7694, 0.7117, 0.7667], ["O", 0.5389, 0.4666, 0.4654], ["La", 0.1871, 0.9452, 0.6818], ["O", 0.4913, 0.2891, 0.9592], ["O", 0.2437, 0.132, 0.5498], ["O", 0.0389, 0.7616, 0.682], ["O", 0.3789, 0.8835, 0.9858], ["O", 0.5362, 0.0385, 0.4491], ["O", 0.0296, 0.2109, 0.6818], ["O", 0.159, 0.1695, 0.4472], ["O", 0.7194, 0.9579, 0.549], ["La", 0.2855, 0.2327, 0.9409], ["O", 0.5241, 0.736, 0.9543], ["La", 0.7936, 0.3101, 0.7576], ["La", 0.7788, 0.6192, 0.7022], ["N", 0.8384, 0.8416, 0.4394], ["O", 0.8004, 0.8772, 0.6754], ["O", 0.6176, 0.6318, 0.6504], ["O", 0.0079, 0.9669, 0.6291], ["N", 0.7071, 0.1416, 0.7177], ["La", 0.4004, 0.654, 0.6555], ["Al", 0.2391, 0.5062, 0.4677], ["Al", 0.634, 0.3374, 0.8405], ["O", 0.2059, 0.3237, 0.8012], ["O", 0.7641, 0.4221, 0.8212], ["O", 0.6485, 0.4942, 0.7416], ["O", 0.888, 0.7493, 0.6042], ["N", 0.1772, 0.9818, 0.7547], ["N", 0.9511, 0.1971, 0.7954], ["La", 0.288, 0.5248, 0.8337], ["O", 0.0546, 0.2329, 0.9523], ["N", 0.3501, 0.6562, 0.8862], ["La", 0.423, 0.0429, 0.5788], ["O", 0.5385, 0.4406, 0.5694], ["La", 0.4001, 0.8828, 0.9062], ["La", 0.1393, 0.1959, 0.7502], ["La", 0.9798, 0.2059, 0.4842], ["N", 0.5849, 0.7142, 0.5386], ["N", 0.5995, 0.9245, 0.8877], ["O", 0.3033, 0.0894, 0.6414], ["O", 0.8918, 0.6408, 0.522]]}, "structure_after_r2scan": {"lattice_angstrom": [[10.88, 0.0, 0.0], [0.0, 10.88, 0.0], [0.0, 0.0, 32.794]], "sites_fractional": [["Si", 0.9399, 0.9537, 0.4276], ["Si", 0.2331, 0.2621, 0.4178], ["Si", 0.9893, 0.4671, 0.4102], ["Si", 0.2792, 0.7534, 0.4156], ["Si", 0.4705, 0.9794, 0.4081], ["Si", 0.7691, 0.271, 0.4168], ["Si", 0.5504, 0.546, 0.4221], ["Si", 0.7452, 0.7446, 0.4101], ["Si", 0.1237, 0.3659, 0.3678], ["Si", 0.3632, 0.1328, 0.374], ["Si", 0.1139, 0.8693, 0.3813], ["Si", 0.3901, 0.6205, 0.3753], ["Si", 0.6269, 0.3849, 0.3768], ["Si", 0.8692, 0.1135, 0.3791], ["Si", 0.6196, 0.8711, 0.3698], ["Si", 0.8778, 0.6192, 0.3728], ["Si", 0.9919, 0.2383, 0.3319], ["Si", 0.2398, 0.9968, 0.3346], ["Si", 0.0024, 0.7492, 0.333], ["Si", 0.2547, 0.5015, 0.3325], ["Si", 0.5005, 0.253, 0.3338], ["Si", 0.7472, 0.0005, 0.3321], ["Si", 0.4978, 0.7459, 0.3297], ["Si", 0.7514, 0.4976, 0.3314], ["Si", 0.125, 0.125, 0.2903], ["Si", 0.375, 0.375, 0.2903], ["Si", 0.125, 0.625, 0.2903], ["Si", 0.375, 0.875, 0.2903], ["Si", 0.625, 0.125, 0.2903], ["Si", 0.875, 0.375, 0.2903], ["Si", 0.625, 0.625, 0.2903], ["Si", 0.875, 0.875, 0.2903], ["Si", 0.0, 0.0, 0.2488], ["Si", 0.25, 0.25, 0.2488], ["Si", 0.0, 0.5, 0.2488], ["Si", 0.25, 0.75, 0.2488], ["Si", 0.5, 0.0, 0.2488], ["Si", 0.75, 0.25, 0.2488], ["Si", 0.5, 0.5, 0.2488], ["Si", 0.75, 0.75, 0.2488], ["Si", 0.125, 0.375, 0.2073], ["Si", 0.375, 0.125, 0.2073], ["Si", 0.125, 0.875, 0.2073], ["Si", 0.375, 0.625, 0.2073], ["Si", 0.625, 0.375, 0.2073], ["Si", 0.875, 0.125, 0.2073], ["Si", 0.625, 0.875, 0.2073], ["Si", 0.875, 0.625, 0.2073], ["Si", 0.0, 0.25, 0.1659], ["Si", 0.25, 0.0, 0.1659], ["Si", 0.0, 0.75, 0.1659], ["Si", 0.25, 0.5, 0.1659], ["Si", 0.5, 0.25, 0.1659], ["Si", 0.75, 0.0, 0.1659], ["Si", 0.5, 0.75, 0.1659], ["Si", 0.75, 0.5, 0.1659], ["Si", 0.125, 0.125, 0.1244], ["Si", 0.375, 0.375, 0.1244], ["Si", 0.125, 0.625, 0.1244], ["Si", 0.375, 0.875, 0.1244], ["Si", 0.625, 0.125, 0.1244], ["Si", 0.875, 0.375, 0.1244], ["Si", 0.625, 0.625, 0.1244], ["Si", 0.875, 0.875, 0.1244], ["Si", 0.9999, 0.0022, 0.0813], ["Si", 0.2443, 0.2548, 0.082], ["Si", 0.9983, 0.5027, 0.0825], ["Si", 0.2472, 0.7512, 0.0823], ["Si", 0.5009, 0.0001, 0.0829], ["Si", 0.753, 0.2505, 0.083], ["Si", 0.4979, 0.5035, 0.0828], ["Si", 0.7518, 0.7494, 0.0818], ["Si", 0.1204, 0.3814, 0.0391], ["Si", 0.3718, 0.128, 0.0425], ["Si", 0.1166, 0.8692, 0.0391], ["Si", 0.373, 0.6265, 0.0402], ["Si", 0.63, 0.3831, 0.0433], ["Si", 0.8835, 0.1359, 0.039], ["Si", 0.6318, 0.8793, 0.0404], ["Si", 0.8792, 0.6293, 0.0391], ["Si", 0.9781, 0.2866, 0.993], ["Si", 0.2674, 0.978, 0.0031], ["Si", 0.0168, 0.7271, 0.9911], ["Si", 0.2263, 0.5253, 0.998], ["Si", 0.5237, 0.2372, 0.0059], ["Si", 0.7397, 0.0278, 0.9996], ["Si", 0.4811, 0.7761, 0.0019], ["Si", 0.7703, 0.4858, 0.9997], ["N", 0.9863, 0.9956, 0.4759], ["La", 0.9369, 0.9063, 0.5501], ["O", 0.6217, 0.1269, 0.9933], ["N", 0.6422, 0.1714, 0.6218], ["O", 0.1423, 0.8912, 0.8812], ["O", 0.2359, 0.5037, 0.7035], ["La", 0.9446, 0.5402, 0.5789], ["N", 0.7815, 0.9993, 0.951], ["N", 0.8118, 0.9477, 0.8176], ["N", 0.9605, 0.7807, 0.9453], ["Al", 0.8401, 0.1125, 0.8295], ["N", 0.0935, 0.7075, 0.806], ["La", 0.354, 0.8422, 0.775], ["O", 0.9473, 0.5137, 0.7378], ["N", 0.6717, 0.1595, 0.8384], ["La", 0.6204, 0.1324, 0.9155], ["La", 0.4906, 0.1592, 0.682], ["O", 0.7333, 0.2338, 0.4645], ["La", 0.7304, 0.7914, 0.9268], ["La", 0.9051, 0.6071, 0.8116], ["La", 0.3884, 0.2017, 0.8244], ["O", 0.2863, 0.5827, 0.6004], ["O", 0.3956, 0.624, 0.7798], ["O", 0.3682, 0.8779, 0.4279], ["O", 0.635, 0.3665, 0.8948], ["O", 0.0627, 0.5006, 0.4529], ["N", 0.3033, 0.3659, 0.4477], ["N", 0.1259, 0.8259, 0.5293], ["O", 0.4052, 0.1082, 0.8932], ["La", 0.4205, 0.4222, 0.7375], ["La", 0.6405, 0.4148, 0.6242], ["O", 0.8578, 0.4851, 0.6487], ["O", 0.8874, 0.3654, 0.4279], ["N", 0.5383, 0.9224, 0.7929], ["La", 0.6393, 0.7963, 0.599], ["O", 0.2576, 0.3171, 0.8752], ["La", 0.0014, 0.0053, 0.9339], ["La", 0.2213, 0.982, 0.4872], ["La", 0.0552, 0.2936, 0.8501], ["O", 0.3761, 0.2159, 0.7415], ["O", 0.946, 0.1161, 0.8724], ["O", 0.7027, 0.557, 0.96], ["La", 0.6047, 0.8661, 0.4903], ["O", 0.2187, 0.0244, 0.9585], ["La", 0.603, 0.6029, 0.8055], ["N", 0.2476, 0.677, 0.4591], ["O", 0.3972, 0.9164, 0.5217], ["O", 0.2969, 0.4516, 0.9608], ["La", 0.666, 0.5407, 0.5152], ["La", 0.3164, 0.3925, 0.5679], ["O", 0.7586, 0.642, 0.869], ["La", 0.7211, 0.9303, 0.7523], ["La", 0.8139, 0.1016, 0.6613], ["La", 0.0185, 0.7147, 0.4743], ["O", 0.785, 0.4102, 0.5634], ["O", 0.5008, 0.1925, 0.5309], ["La", 0.0491, 0.4221, 0.6724], ["Al", 0.6415, 0.9714, 0.8365], ["O", 0.228, 0.507, 0.5205], ["N", 0.1329, 0.6307, 0.9767], ["La", 0.045, 0.9212, 0.8184], ["La", 0.0948, 0.1587, 0.6017], ["O", 0.3116, 0.7873, 0.7053], ["La", 0.4897, 0.2545, 0.4641], ["La", 0.7057, 0.1822, 0.5528], ["La", 0.8204, 0.4655, 0.9063], ["La", 0.1321, 0.6603, 0.7363], ["La", 0.3209, 0.713, 0.5413], ["N", 0.4897, 0.3883, 0.8185], ["O", 0.933, 0.134, 0.5526], ["O", 0.0982, 0.3714, 0.6041], ["La", 0.4817, 0.521, 0.9329], ["N", 0.8673, 0.3844, 0.9763], ["O", 0.0128, 0.5009, 0.8682], ["O", 0.4258, 0.8306, 0.6123], ["N", 0.6475, 0.6589, 0.44], ["La", 0.1189, 0.6816, 0.9035], ["O", 0.4767, 0.3634, 0.6702], ["Al", 0.9261, 0.8275, 0.6481], ["O", 0.7531, 0.7092, 0.766], ["O", 0.5262, 0.4695, 0.4649], ["La", 0.1854, 0.9356, 0.6801], ["O", 0.4846, 0.2838, 0.9601], ["O", 0.2298, 0.1312, 0.5493], ["O", 0.0342, 0.7555, 0.6801], ["O", 0.3785, 0.8824, 0.9873], ["O", 0.5265, 0.0397, 0.4497], ["O", 0.0099, 0.2172, 0.6822], ["O", 0.1528, 0.1671, 0.4465], ["O", 0.7055, 0.9568, 0.5479], ["La", 0.279, 0.2334, 0.9391], ["O", 0.5223, 0.7344, 0.9554], ["La", 0.7872, 0.3077, 0.7558], ["La", 0.7693, 0.6195, 0.7009], ["N", 0.8358, 0.8394, 0.4391], ["O", 0.7948, 0.872, 0.6772], ["O", 0.606, 0.6301, 0.6497], ["O", 0.9989, 0.9644, 0.6295], ["N", 0.699, 0.1407, 0.7167], ["La", 0.389, 0.6494, 0.6534], ["Al", 0.2294, 0.5065, 0.4663], ["Al", 0.6363, 0.3297, 0.842], ["O", 0.2027, 0.3185, 0.7972], ["O", 0.7613, 0.4178, 0.8213], ["O", 0.6391, 0.4887, 0.7403], ["O", 0.8747, 0.7472, 0.6049], ["N", 0.1723, 0.9755, 0.7546], ["N", 0.9451, 0.1944, 0.7911], ["La", 0.2898, 0.5175, 0.8345], ["O", 0.0501, 0.2272, 0.9531], ["N", 0.3548, 0.6452, 0.8861], ["La", 0.4093, 0.0417, 0.5772], ["O", 0.5179, 0.4467, 0.5697], ["La", 0.3919, 0.8776, 0.906], ["La", 0.1306, 0.1889, 0.747], ["La", 0.9717, 0.2012, 0.4833], ["N", 0.5756, 0.7148, 0.5389], ["N", 0.5932, 0.9197, 0.8875], ["O", 0.2866, 0.0877, 0.6406], ["O", 0.8814, 0.6412, 0.5218]]}, "definitions": "The barrier for holes is the channel's valence edge less the insulator's, and that for electrons is the insulator's conduction edge less the channel's. By our own rule, the glass's valence edge passes over one filled level for every 20 anions, which in oxides usually puts it 0.2 to 0.7 eV under the highest, and with nitrogen can put it further. Its conduction edge passes over up to as many empty levels that are spread over fewer than ten atoms.", "run_times": ["r²SCAN and HSE06 on the channel's crystal in our DFT code (8 atoms): 26 s on 16 vCPUs (Intel Xeon).", "melt, quench and vibrations of the glass with PET-MAD, 6 runs (92 atoms): 1,644 to 2,955 s each on 4 vCPUs (AMD EPYC).", "r²SCAN relaxation of the glass in our DFT code, 6 runs (92 atoms): 288 to 841 s each on 16 vCPUs (AMD EPYC, Intel Xeon).", "levels of the glass in our DFT code, once with HSE06 and twice with dielectric-dependent PBE0, 6 runs (92 atoms): 302 to 746 s each on 16 vCPUs (AMD EPYC, Intel Xeon).", "melt and quench of the insulator on the channel with PET-MAD, 10 runs (208 atoms): 498 to 1,017 s each on 16 vCPUs (AMD EPYC, Intel Xeon).", "r²SCAN relaxation of the stack in our DFT code, 10 runs (208 atoms): 173 to 416 s each on 16 vCPUs (AMD EPYC, Intel Xeon)."]}